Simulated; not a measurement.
{"fragment": "CH2OH", "formula": "CH3O", "covered_by": "F*, 12 in the cell, or 11.9 a nm²", "face": "Rh(111)", "about": "Part of a network of reactions for the thermal atomic layer deposition of Rh on itself. The slab was cut from the crystal at rev-vdW-DF2's lattice (a = 3.811 Å), and is 6.6 Å thick, with its lowest 50% of atoms held. In rev-vdW-DF2's tests of this slab with Cl, CO and an adatom, a finer k-mesh than the energies' moved an energy of adsorption by up to 0.01 eV (0.6%), a wider cell (where the site was the same) by 0.04 eV (2.1%), and more held layers by 0.06 eV (3.0%), where the percentages are of those energies' mean size. The clean slab has no moment in rev-vdW-DF2, but r²SCAN+rVV10 has a magnetic state that is 3 meV an atom lower, which isn't used.", "method": "Plane-wave PAW DFT in our DFT code. rev-vdW-DF2 made the structures and vibrations, from starts that learned potentials proposed, and r²SCAN+rVV10, optB88-vdW and RPBE are single points on those structures. optB88-vdW is close kin to rev-vdW-DF2, so their agreement shows little. RPBE has no dispersion, so it binds large fragments too weakly, to the slab and to each other. A star marks what is adsorbed. Energies are electronic, with no zero-point energy unless they say so. PET-MAD ran with D3 dispersion. The slab is Rh64, with its lowest 32 atoms held, in a cell of 1.01 nm² by 22.5 Å, with a dipole correction. Its k-mesh is 2×2 shifted for structures and 3×3 shifted for energies, which are extrapolated from a Gaussian smearing of 0.2 eV. Each energy had a search for lower electronic states. rev-vdW-DF2's also tested for a magnet, and the other methods have spin only where it found one. In a bond or a structure the slab's atoms are marked (s) and the layer's (l), and z is from the slab's highest atom under the layer alone. Atoms count as bonded within 1.22 times the sum of their covalent radii plus 0.1 Å, and hollows of different stacking aren't told apart. Wavenumbers are with the slab held still, so by the reduced mass the stretch of a bond to one of its atoms is too low, by up to about half where that atom is much the lighter. The layer is held still too, so the stretch of a heavy atom's bond to one of its light atoms can be several times too low. The layer's copies are spectators, and whatever the equation names is added to them. Every structure has that same count, which stay whole on the slab but are arranged anew, and its energy is taken against the layer alone, as its own search arranged it, which needn't be the lowest way. What is added can squeeze the spectators into the rest of a small cell, which can cost more than on a wide face at this coverage. Only a metal atom that is added, bare or in a complex, may bond to spectators, and not if one of its ligands is their like. Any other bond to one counts as another species, and so as another step. Whether such a layer would form, or last at a process's temperature, isn't tested here.", "the_layer_alone_in_rev-vdW-DF2": {"copies_by_their_bonds": {"F to 2 Rh": 6, "F to 1 Rh": 4, "F to 3 Rh": 2}}, "known_errors": ["Against 9 binding energies of H, O and small molecules on Ru, Rh and Ir, derived from measurements, the mean absolute error was 0.33 eV (29% of the mean size) in rev-vdW-DF2, 0.49 (43%) in r²SCAN+rVV10, 0.33 (29%) in optB88-vdW and 0.29 (25%) in RPBE. In rev-vdW-DF2, all of them were too strong. RPBE's error is mostly that of NH₃ and two alkanes, which it binds too weakly or not at all. In rev-vdW-DF2, 7 differences between them of over 0.2 eV (0.61 on average) were 25% off, and 100% had the right sign. So rev-vdW-DF2 missed our pass mark (0.2 eV and 25%, with differences under 50% off and 85% right in sign). Trends between faces are barely tested. No measured case had a halogen, a precursor or a large ligand, or was on Mo or a compound.", "That check is of clean faces. Among spectators only two values were checked, water's binding among O on Ru and CO's barrier to burning among O on Rh (with 0.44 of a layer, against the measured 0.5), and the mean absolute error was 0.18 eV (20% of the mean size) in rev-vdW-DF2, 0.33 (37%) in r²SCAN+rVV10, 0.18 (21%) in optB88-vdW and 0.27 (30%) in RPBE. These are too few for a pass.", "A lower arrangement may exist. A fragment that is no step's reactant has seldom had such a start.", "Of 161 random states and tops on covered faces, a search twice as long from another seed found one lower by over 0.1 eV for 29 (18%), by 1.12 eV at most, and only a higher one for 25. It found one for 1 of the 2 that had none.", "In 14 random cases with no spin in the narrower cells, VASP's r²SCAN+rVV10 gave the saddles' heights over their two ends within 0.008 eV of this program's on average (1.0% of their mean size), and 0.04 eV at worst."], "search": "The learned potential PET-MAD relaxed 72 starts, and then 32 changes to the lowest. Some were set aside, as it bonded to a spectator (31 starts). Another learned potential relaxed the lowest again. DFT relaxed 5 of the proposed structures.", "reaction": "CH4(g) + H2O(g) → CH2OH* + 1.5 H2(g)", "its_energy_eV": {"covered": {"rev-vdW-DF2": -0.05, "r²SCAN+rVV10": 0.04, "optB88-vdW": -0.17, "RPBE": 0.61, "range": "0.78 eV, 359% of their mean size (0.21 eV without RPBE)", "signs": "differ"}, "clean": {"rev-vdW-DF2": 0.9, "r²SCAN+rVV10": 0.87, "optB88-vdW": 0.87, "RPBE": 1.75}}, "rise_from_the_clean_face_eV": {"rev-vdW-DF2": -0.96, "r²SCAN+rVV10": -0.83, "optB88-vdW": -1.04, "RPBE": -1.14, "range": "0.31 eV, 31% of their mean size (0.21 eV without RPBE)", "signs": "agree"}, "in_rev-vdW-DF2": {"bonded": "it lies clear of the slab", "bonded_on_the_clean_face": "C to 1 Rh; O to 1 Rh", "bonds_to_the_slab_Å": "none, and the nearest contact is 3.32 Å", "own_bonds_Å": {"C1–H2": 1.09, "C1–H3": 1.09, "C1–O4": 1.28, "O4–H5": 1.01}, "bader_charge_e": 0.77, "bader_charges_e": {"C1": 0.91, "H2": 0.12, "H3": 0.18, "O4": -1.09, "H5": 0.65}, "work_function_eV": {"the_layer_alone": 8.14, "with_it": 6.88}, "wavenumbers_cm-1": "99 115 165 225 335 734 1024 1114 1169 1369 1418 1527 3011 3074 3150", "to_the_nearest_spectators_Å": ["H5–F(l) 1.62", "C1–F(l) 1.87", "H3–F(l) 1.94"], "structure_Å": "C1 0.00 0.00 3.62; H2 -0.45 0.82 4.18; H3 -0.62 -0.81 3.22; O4 1.25 -0.18 3.81; H5 1.57 -0.92 3.21; F(l) 1.35 -1.91 1.94; F(l) -0.17 0.92 1.99; F(l) -1.59 -1.82 1.87"}, "notes": ["CH2OH* is bound differently on the clean face (C to 1 Rh; O to 1 Rh), so the two faces' values are of unlike states."], "doubts": ["Some of these results are doubtful; see the notes after them."], "notes_on_the_results": {"doubts": ["CH2OH* has no bond to the surface, but a Bader charge of +0.77 e in rev-vdW-DF2. The energy of such a transfer of charge depends on the cell's area, and these functionals tend to overstate it."]}, "run_times": ["a search for a fragment's layers with the learned potential PET-MAD (88 atoms): 1,709 s on 16 vCPUs (AMD EPYC).", "anneals by molecular dynamics, and relaxations with a learned potential, and not DFT (76 atoms): 104 s on one shared H100.", "relaxations with a learned potential, and not DFT, 2 runs (76 to 81 atoms): 1 to 2 s each on one shared H100.", "rev-vdW-DF2 relaxation of a slab in our DFT code, 9 runs (76 to 81 atoms): 58 to 438 s each on 16 vCPUs (AMD EPYC, Intel Xeon).", "rev-vdW-DF2 single point on a slab in our DFT code, with a search for lower electronic states, 3 runs (76 to 81 atoms): 21 to 398 s each on 16 vCPUs (AMD EPYC, Intel Xeon).", "a search for a fragment's poses with the learned potential PET-MAD (69 atoms): 173 s on 16 vCPUs (AMD EPYC).", "a search for a fragment's poses among spectators with the learned potential PET-MAD (81 atoms): 560 s on 16 vCPUs (Intel Xeon).", "r²SCAN+rVV10 single point on a slab in our DFT code, with a search for lower electronic states, 2 runs (76 to 81 atoms): 120 to 181 s each on 16 vCPUs (AMD EPYC).", "optB88-vdW single point on a slab in our DFT code, with a search for lower electronic states, 2 runs (76 to 81 atoms): 36 to 133 s each on 16 vCPUs (AMD EPYC, Intel Xeon).", "RPBE single point on a slab in our DFT code, with a search for lower electronic states, 2 runs (76 to 81 atoms): 35 to 40 s each on 16 vCPUs (AMD EPYC).", "rev-vdW-DF2 force constants of an adsorbate by finite differences in our DFT code (81 atoms): 411 s on 16 vCPUs (AMD EPYC)."]}